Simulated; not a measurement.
{"formula": "AgIn3P2Te2", "space_group": "P-4m2", "property": "point defect", "of": {"defect": "P on Te's site"}, "method": {"name": "HSE06 supercell at one k-point, with the atoms held where r²SCAN+rVV10 left them after a search in PBEsol, and corrected for its size", "program": "VASP 6.6.1, with our DFT code for the band gap and the permittivities, our DFT code for the step to the valence-band top, and pydefect 0.10.1 for the correction", "known_error": "This sort of defect wasn't checked systematically, but donors' levels deeper than 0.1 eV were 0.3 eV from measured ones on average, and anion vacancies' 0.5 eV. Any check of this hybrid's levels against measurement, here or in the notes, used r²SCAN's step from the supercell's highest filled level to the valence-band top. None was repeated with the hybrid's own step, which is used here. That step is calculated in our DFT code, and is taken to be the same in VASP."}, "notes": ["Charges from +1 to −1 were calculated, in a supercell of 48 atoms whose images lie 9.6 Å apart. There, at one mean-value k-point, away from Γ, VASP relaxed eight defect structures with PBEsol, and then, with r²SCAN+rVV10, the best at each charge that the defect held. A relaxation stops, often at its first step in the second functional, once it is predicted to gain under 4 meV more in the first or 8 meV in the second, and that gain is counted. One that runs out of steps may have up to 50 meV left. The size correction (after Kumagai and Oba) uses a static permittivity of 11.1 to 11.6 by axis, from our DFT code's perturbation theory with r²SCAN. That functional gives this crystal a direct gap of only 0.35 eV, so the permittivity is a rough one, from a coarse k-mesh that avoids the points of high symmetry.", "Only the nearest neighbours are listed, so longer bonds may be left out.", "The remaining notes are on the crystal's structure and ground state.", "The ground state's two gaps alone don't show whether spin–orbit coupling has inverted the bands.", "r²SCAN+rVV10 puts Cu's and Ag's filled d levels too high, so such a compound's gap is typically 0.6 to 1.1 eV too narrow, and can close.", "With spin–orbit coupling a gap in r²SCAN+rVV10 is usually too narrow, unless the bands are inverted, so it needn't be nearer the real one than the gap without."], "values": {"host_band_gap_eV": 0.72, "stable_charges": [0, -1], "transition_levels": [{"charges": "0/-1", "above_valence_band_eV": 0.53, "below_conduction_band_eV": 0.19}]}, "structure": {"cell": {"a": 4.301, "c": 12.629}, "sites": [["Ag", "1a", 0, 0, 0], ["In", "1d", 0, 0, 0.5], ["In", "2f", 0.5, 0.5, 0.2755], ["P", "2g", 0, 0.5, 0.3877], ["Te", "2g", 0, 0.5, 0.8642]], "relaxed_in": "r²SCAN+rVV10", "starting_structure": "a calculated one, made by putting other elements into a structure from the Materials Project or the Crystallography Open Database and relaxing it with the learned potential PET-OMat"}, "ground_state": {"method": "r²SCAN+rVV10", "program": "our DFT code", "energy_above_hull_meV_per_atom": 25, "magnetic_order": "none"}, "notes_on_the_results": {"notes": ["VASP then ran HSE06 on three of the defect's structures and on the perfect cell, with the atoms held. Those are the states that were stable in r²SCAN or might become so, and the hybrid hasn't tested any other charge. The valence-band top is the perfect cell's highest level, moved by HSE06's own step from its k-point to the true top, and the gap of 0.7 eV is HSE06's by our DFT code. These values leave out spin–orbit coupling, which narrows the ground state's gap by 0.12 eV. The step from the perfect cell's highest filled level to the valence-band top is 0.12 eV, by two HSE06 runs in our DFT code on r²SCAN+rVV10's structures: the perfect supercell at its one k-point, and the crystal's own cell on a k-mesh. Having only one k-point shifts that level, usually downwards through the exact exchange, and counting the step from it cancels that error.", "As the Fermi level rises through the gap, the defect's charge goes from 0 to −1. (0/−1) lies 0.53 eV above the valence-band top and 0.19 eV below the conduction-band bottom. No positive state was found to be stable in the gap (though the crossing (+1/0) lies only 0.29 eV inside the valence band).", "At a charge of −1, it has 2 Ag at 2.44 Å and 2 In at 2.50 Å, where Te had 2 Ag at 2.75 Å and 2 In at 2.78 Å. At a charge of 0, with one unpaired electron and 67% of the atoms' spin on one P and two Te, it has 2 Ag at 2.44 Å and 2 In at 2.53 Å, where Te had 2 Ag at 2.75 Å and 2 In at 2.78 Å."]}, "run_times": {"this_property": ["Our DFT code, r²SCAN single point, 2 runs (8 atoms): 6 s (36 k-points) and 9 s (144 k-points) on 4 vCPUs (AMD EPYC 9R45).", "Our DFT code, r²SCAN single point with band energies, 4 runs (8 atoms): from 10 s (100 k-points, bands at 3 k-points) to 29 s (100 k-points, bands at 78 k-points) on 4 vCPUs (Intel Xeon), summing to 65 s.", "Our DFT code, HSE06 single point with band energies (8 atoms, 147 k-points, bands at 4 k-points): 2.3 min on 16 vCPUs (AMD EPYC).", "Our DFT code, HSE06 single point (8 atoms, 147 k-points): 84 s on 16 vCPUs (Intel Xeon).", "Our DFT code, r²SCAN DFPT permittivity and Born charges with their ground state (8 atoms, 36 k-points): 3.2 min on 4 vCPUs (Intel Xeon 6975P-C).", "Our DFT code, r²SCAN DFPT Γ-point phonons with their ground state (8 atoms, 36 k-points): 26 min on 4 vCPUs (Intel Xeon Platinum 8375C).", "pydefect, finite-size charge corrections, 14 runs: 1 to 3 s each on 4 vCPUs, summing to 30 s.", "Our DFT code, HSE06 single point of the perfect supercell for the step to the valence-band top (48 atoms, 1 k-point): 38 s on 16 vCPUs (Intel Xeon).", "Our DFT code, HSE06 single point with band edges for the step to the valence-band top (8 atoms, 72 k-points): 22 s on 16 vCPUs (Intel Xeon).", "Its runs, timed or not, include those on the perfect crystal, and the semilocal search for the defect's structures."]}}